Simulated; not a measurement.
{"formula": "Na2Pb3ZrTe6", "space_group": "C2/m", "property": "relaxed structure and formation energy", "method": {"name": "r²SCAN+rVV10", "program": "dft"}, "notes": ["A learned potential took the relaxation's first steps, and DFT finished it. No distortion of lower symmetry was looked for, except any that an order of spins or orbitals brings, so the crystal may be unstable against one.", "The values with spin–orbit coupling rest on a further run, with no atom moved. All the others leave it out. In our tests on four compounds of Pb, formation energies lay 0.12 eV per atom below measured enthalpies on average without the coupling, and 0.03 below with it.", "The hull is built from a list of measured and predicted phases of these elements, in the same method. Most of those were relaxed by a learned potential and then loosely by DFT, which in a few left the potential's cell as it was.", "In our tests the cohesive energies of 22 transition metals missed by 0.4 eV per atom on average, and a compound carries its elements' errors in proportion.", "Without spin–orbit coupling, which lowers free atoms of Tl, Pb, Bi and Po, the cohesive energy is too high.", "A label such as Pb1 counts that element's sites, in the structure's order.", "The formation energy is relative to bcc Na, fcc Pb, ω-Zr (lower in r²SCAN+rVV10 than its usual form) and trigonal Te.", "Our list of phases has no other structure of this formula, so none was compared.", "Its two gaps alone don't show whether spin–orbit coupling has inverted the bands.", "Without spin–orbit coupling, the gap in r²SCAN+rVV10 of a compound of Pb, Bi or Po can be far wider than the real one, as it is in PbTe and Bi₂Te₃.", "With spin–orbit coupling a gap in r²SCAN+rVV10 is usually too narrow, unless the bands are inverted, so it needn't be nearer the real one than the gap without."], "values": {"formation_energy_eV_per_atom": -0.784, "energy_above_hull_meV_per_atom": 25, "cohesive_energy_eV_per_atom": 3.5, "band_gap_eV": 0.86, "gap_is_direct": false, "least_direct_gap_eV": 0.95, "density_g_per_cm3": 6.62, "volume_Å3_per_atom": 31.88, "magnetic_order": "none", "formation_energy_with_spin_orbit_eV_per_atom": -0.734, "band_gap_with_spin_orbit_eV": 0.58, "least_direct_gap_with_spin_orbit_eV": 0.67, "dimensions_of_bonding": 3, "is_polar": false, "nearest_neighbours_Å": {"Zr–Te": 2.93, "Pb–Te": 3.13, "Na–Te": 3.16}, "neighbours": {"Na": "6 Te (2 at 3.16, 2 at 3.17 and 2 at 3.21 Å) [NaTe₆ octahedron, angles 82 to 95°]", "Pb1": "6 Te (4 at 3.19 and 2 at 3.35 Å) [PbTe₆ octahedron, angles 81 to 99°]", "Pb2": "6 Te (2 at 3.13, 2 at 3.19 and 2 at 3.43 Å) [PbTe₆ octahedron, angles 83 to 94°]", "Zr": "6 Te (4 at 2.93 and 2 at 2.98 Å) [ZrTe₆ octahedron]", "Te1": "1 Zr at 2.98 Å, 3 Pb (2 at 3.13 and 1 at 3.35 Å) and 2 Na at 3.21 Å", "Te2": "1 Zr at 2.93 Å, 2 Na at 3.16 and 3.17 Å and 3 Pb (2 at 3.19 and 1 at 3.43 Å)"}, "lowest_mixture_of_other_formulas": [{"formula": "PbTe", "space_group": "Fm-3m", "share_of_atoms": 0.5, "formation_energy_eV_per_atom": -0.489, "structure_is_from": "the Materials Project"}, {"formula": "Na2ZrTe3", "space_group": "C2/m", "share_of_atoms": 0.5, "formation_energy_eV_per_atom": -1.127, "structure_is_by_analogy": true}], "energy_above_that_mixture_meV_per_atom": 25}, "structure": {"cell": {"a": 7.799, "b": 13.429, "c": 7.739, "beta": 109.26}, "sites": [["Na", "4g", 0, 0.1674, 0], ["Pb", "2c", 0, 0, 0.5], ["Pb", "4h", 0, 0.3356, 0.5], ["Zr", "2b", 0, 0.5, 0], ["Te", "4i", 0.2679, 0, 0.2389], ["Te", "8j", 0.2323, 0.3457, 0.2292]], "relaxed_in": "r²SCAN+rVV10", "before_relaxation": {"source": "a calculated one from the Alexandria database", "space_group": "C2/m", "cell": {"a": 7.902, "b": 13.606, "c": 7.802, "beta": 109.42}, "sites": [["Na", "4g", 0, 0.1675, 0], ["Pb", "2c", 0, 0, 0.5], ["Pb", "4h", 0, 0.3359, 0.5], ["Zr", "2b", 0, 0.5, 0], ["Te", "4i", 0.2706, 0, 0.2386], ["Te", "8j", 0.231, 0.3468, 0.2292]]}}, "notes_on_the_results": {"notes": ["Through its 6 Te, Na shares edges with 3 Na, 6 Pb and 3 Zr, and corners with 6 Pb. Through its 6 Te, each Pb shares edges with 4 Na, 6 Pb and 2 Zr, and corners with 4 Na and 2 Zr. Through its 6 Te, Zr shares edges with 6 Na and 6 Pb, and corners with 6 Pb.", "No moments survive from a start with parallel spins.", "The band gap is indirect, from the zone-boundary point k = (0, 0, 0.5) to the zone-boundary point k = (0, 1, 0.5). The least direct gap lies at the zone-boundary point k = (0, 0, 0.5). Here k is in the reciprocal axes of the conventional cell."], "on_the_method": {"known_error": "On compounds with a large volume per atom in our tests, it missed measured formation enthalpies by 0.06 eV per atom and volumes by 1.7% on average. Its competing phases and elements may have used any of our builds. Put on one zero, their energies agreed within 0.13 meV per atom in nine of ten, but about one magnetic run in fifty ended in another state."}}, "run_times": {"relaxation_and_ground_state": ["The learned potential PET-MAD, first guess at the structure, which DFT may not use (12 atoms): 12 s on 4 vCPUs (AMD EPYC).", "r²SCAN+rVV10 single point, 2 runs (12 atoms): 17 s (36 k-points) and 24 s (3×3×3 k-mesh, spin-polarised) on 4 vCPUs.", "r²SCAN+rVV10 single point (12 atoms, 5×5×5 k-mesh): 9 s on 16 vCPUs (Intel Xeon).", "r²SCAN+rVV10 relaxation (12 atoms, 3×3×3 k-mesh, 7 steps): 11 s on 16 vCPUs (Intel Xeon).", "r²SCAN+rVV10 single point with band energies, 2 runs (12 atoms, 4×4×4 k-mesh): 9 s (bands at 17 k-points) and 12 s (bands at 96 k-points) on 16 vCPUs.", "r²SCAN+rVV10+SOC single point with band energies, 2 runs (12 atoms, 36 k-points): 24 s (bands at 9 k-points) and 38 s (with a search for the band edges over many further k-points) on 16 vCPUs (Intel Xeon).", "Together these used 31 vCPU-minutes."]}}